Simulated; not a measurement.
{"formula": "ScZr2Ru2", "space_group": "Cmcm", "property": "relaxed structure and formation energy", "method": {"name": "r²SCAN", "program": "dft", "known_error": "On alloys and other crystals with few anions or none in our tests, it missed measured formation enthalpies by 0.05 eV per atom and volumes by 1.5% on average. Its competing phases and elements may have used any of our builds. Put on one zero, their energies agreed within 0.13 meV per atom in nine of ten, but about one magnetic run in fifty ended in another state."}, "notes": ["A learned potential took the relaxation's first steps, and DFT finished it. No distortion of lower symmetry was looked for, except any that an order of spins or orbitals brings, so the crystal may be unstable against one.", "The hull is built from a list of measured and predicted phases of these elements, in the same method. Most of those were relaxed by a learned potential and then loosely by DFT, which in a few left the potential's cell as it was.", "In our tests the cohesive energies of 22 transition metals missed by 0.4 eV per atom on average, and a compound carries its elements' errors in proportion.", "The states at the Fermi level are averaged over about 0.1 eV.", "A label such as Zr1 counts that element's sites, in the structure's order.", "The formation energy is relative to hcp Sc (ferromagnetic in r²SCAN, unlike the real metal; the moments lower that metal by about 40 meV per Sc atom), ω-Zr (lower in r²SCAN than its usual form) and hcp Ru.", "Our list of phases has no other structure of this formula, so none was compared."], "values": {"formation_energy_eV_per_atom": -0.568, "energy_above_hull_meV_per_atom": 26, "cohesive_energy_eV_per_atom": 6.17, "band_gap_eV": 0.0, "states_at_fermi_level_per_eV_per_atom": 0.41, "unenhanced_sommerfeld_coefficient_mJ_per_K2_per_mol_of_atoms": 0.97, "density_g_per_cm3": 7.82, "volume_Å3_per_atom": 18.25, "magnetic_order": "none", "dimensions_of_bonding": 3, "is_polar": false, "nearest_neighbours_Å": {"Zr–Ru": 2.67, "Sc–Ru": 2.78}, "neighbours": {"Sc": "6 Ru (2 at 2.78 and 4 at 2.88 Å), 6 Zr (2 at 3.19, 2 at 3.23 and 2 at 3.35 Å) and 2 Sc at 3.28 Å", "Zr1": "2 Ru at 2.67 Å (76° apart), 6 Zr (4 at 2.98 and 2 at 3.28 Å) and 4 Sc (2 at 3.19 and 2 at 3.35 Å)", "Zr2": "8 Ru (4 at 2.78 and 4 at 2.88 Å), 2 Sc at 3.23 Å and 4 Zr (2 at 3.28 and 2 at 3.29 Å)", "Ru1": "4 Zr (2 at 2.67 and 2 at 2.78 Å), 4 Sc at 2.88 Å and 4 Ru (2 at 3.28 and 2 at 3.29 Å)", "Ru2": "6 Zr (2 at 2.78 and 4 at 2.88 Å), 2 Sc at 2.78 Å and 6 Ru (2 at 3.23, 2 at 3.28 and 2 at 3.29 Å)"}, "lowest_mixture_of_other_formulas": [{"formula": "ScZr5Ru6", "space_group": "Cmmm", "share_of_atoms": 0.671, "formation_energy_eV_per_atom": -0.735, "structure_is_from": "Alexandria"}, {"formula": "Sc2Ru", "space_group": "I4/mmm", "share_of_atoms": 0.194, "formation_energy_eV_per_atom": -0.506, "structure_is_from": "OQMD"}, {"formula": "ScZr8", "space_group": "P6/mmm", "share_of_atoms": 0.136, "formation_energy_eV_per_atom": -0.02, "structure_is_by_analogy": true}], "energy_above_that_mixture_meV_per_atom": 26}, "structure": {"cell": {"a": 3.283, "b": 23.525, "c": 4.725}, "sites": [["Sc", "4c", 0, 0.1424, 0.25], ["Zr", "4c", 0, 0.7665, 0.25], ["Zr", "4c", 0, 0.9513, 0.25], ["Ru", "4c", 0, 0.3562, 0.25], ["Ru", "4c", 0, 0.5468, 0.25]], "relaxed_in": "r²SCAN", "before_relaxation": {"source": "a calculated one from the Alexandria database", "space_group": "Cmcm", "cell": {"a": 3.29, "b": 23.673, "c": 4.737}, "sites": [["Sc", "4c", 0, 0.1428, 0.25], ["Zr", "4c", 0, 0.7656, 0.25], ["Zr", "4c", 0, 0.9513, 0.25], ["Ru", "4c", 0, 0.3559, 0.25], ["Ru", "4c", 0, 0.5471, 0.25]]}}, "notes_on_the_results": {"notes": ["No lower state came from starting with parallel or opposed spins."]}, "run_times": {"relaxation_and_ground_state": ["The learned potential PET-MAD, first guess at the structure, which DFT may not use (10 atoms): 12 s on 4 vCPUs (Intel Xeon).", "r²SCAN single point, 3 runs (10 atoms): from 13 s (80 k-points, spin-polarised) to 25 s (540 k-points) on 4 vCPUs (AMD EPYC), summing to 51 s.", "r²SCAN single point, 8 runs (spin-polarised, light settings): from 8 s (10 atoms, 288 k-points) to 40 s (20 atoms, 144 k-points) on 16 vCPUs, summing to 2.9 min.", "r²SCAN relaxation (10 atoms, 336 k-points, 6 steps): 13 s on 16 vCPUs (AMD EPYC).", "r²SCAN single point with band energies (10 atoms, 336 k-points, bands at 227 k-points): 13 s on 16 vCPUs (AMD EPYC).", "Together these used 57 vCPU-minutes."]}}